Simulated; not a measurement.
{"formula": "MgNb2O6", "space_group": "C2/m", "property": "Seebeck coefficient against doping and temperature", "of": {"carriers": "electrons"}, "method": {"name": "Boltzmann equation at a constant relaxation time, on r²SCAN's bands with spin–orbit coupling", "program": "The DFT code and BoltzTraP2 26.3.1", "known_error": "In our only tests with gaps over 1 eV in r²SCAN, on three oxides and TiCoSb, whose gaps reach 2.2 eV, it fell short of all 14 measured coefficients, typically by a third."}, "notes": ["BoltzTraP2 interpolated the bands from 393 k-points that symmetry leaves distinct, and misses further points near the edges by about 1 meV.", "Each mass is that of one parabolic band with as many electrons and the same conductivity or Seebeck coefficient.", "The values without an axis are for grains of all orientations side by side. In so low a symmetry the axes are the conductivity's principal ones, which are found anew at each doping and temperature.", "While one sign of carrier conducts, the coefficient depends on how the relaxation time changes with energy, and not on its length. The second set of values has scattering in proportion to the density of states, which in doped crystals missed measurements by more, nearly always falling short, and sometimes had the wrong sign.", "Doping only moves the Fermi level in the static crystal's bands, which is crude at 10²¹ per cm³. Phonon drag and polarons are left out, and whether the crystal can be so doped or so heated isn't calculated.", "The remaining notes are on the crystal's structure and ground state.", "In a wide-gap oxide of Ti, V, Nb, Ta, Mo or W, the gap in r²SCAN is typically 0 to 15% below the measured edge of absorption, by our tests."], "caution": "Some of these results are doubtful; see the notes after them.", "values": {"net_doping_per_cm3": [1e+18, 1e+19, 1e+20, 1e+21], "seebeck_coefficient_microvolt_per_K": {"300 K": [-740, -542, -346, -166], "600 K": [-822, -624, -426, -230], "900 K": [-853, -654, -456, -258]}, "seebeck_coefficient_with_scattering_by_density_of_states_microvolt_per_K": {"300 K": [-658, -460, -266, -106], "600 K": [-787, -589, -392, -210], "900 K": [-844, -646, -448, -255]}, "seebeck_coefficient_by_axis_microvolt_per_K": {"best conducting": {"300 K": [-752, -554, -358, -178], "600 K": [-835, -636, -438, -243], "900 K": [-863, -664, -466, -267]}, "second": {"300 K": [-715, -516, -320, -136], "600 K": [-780, -581, -383, -185], "900 K": [-811, -613, -415, -216]}, "third": {"300 K": [-717, -519, -323, -142], "600 K": [-786, -588, -389, -192], "900 K": [-819, -621, -422, -224]}}, "conductivity_over_relaxation_time_1e18_per_ohm_m_s": {"300 K": [0.014, 0.14, 1.4, 13], "600 K": [0.011, 0.11, 1.1, 10], "900 K": [0.009, 0.09, 0.89, 8.6]}, "conductivity_over_relaxation_time_by_axis_1e18_per_ohm_m_s": {"best conducting": {"300 K": [0.029, 0.29, 2.9, 27], "600 K": [0.024, 0.24, 2.4, 24], "900 K": [0.022, 0.22, 2.1, 21]}, "second": {"300 K": [0.01, 0.1, 0.98, 8.0], "600 K": [0.0057, 0.057, 0.56, 5.0], "900 K": [0.0039, 0.039, 0.38, 3.5]}, "third": {"300 K": [0.0036, 0.036, 0.35, 2.9], "600 K": [0.0021, 0.021, 0.21, 1.9], "900 K": [0.0015, 0.015, 0.15, 1.4]}}, "fermi_level_above_the_conduction_band_bottom_eV": {"300 K": [-0.15, -0.1, -0.04, 0.04], "600 K": [-0.38, -0.26, -0.14, -0.01], "900 K": [-0.62, -0.44, -0.26, -0.07]}, "conductivity_mass_in_electron_masses": {"300 K": [2.0, 2.0, 2.0, 2.2], "600 K": [2.6, 2.6, 2.6, 2.8], "900 K": [3.1, 3.1, 3.2, 3.3]}, "seebeck_mass_in_electron_masses": {"300 K": [6.8, 6.8, 6.8, 7.1], "600 K": [6.4, 6.4, 6.3, 6.2], "900 K": [5.4, 5.4, 5.4, 5.2]}, "highest_power_factor_over_relaxation_time_1e10_W_per_m_K2_s": {"300 K": 36, "600 K": 54, "900 K": 57}, "doping_at_that_power_factor_per_cm3": {"300 K": 1e+21, "600 K": 1e+21, "900 K": 1e+21}, "seebeck_coefficient_at_that_power_factor_microvolt_per_K": {"300 K": -166, "600 K": -230, "900 K": -258}, "gap_of_these_bands_eV": 4.38}, "structure": {"cell": {"a": 9.84, "b": 3.745, "c": 6.686, "beta": 115.1}, "sites": [["Mg", "2a", 0, 0, 0], ["Nb", "4i", 0.1821, 0, 0.6464], ["O", "4i", 0.0164, 0, 0.7088], ["O", "4i", 0.3037, 0, 0.4318], ["O", "4i", 0.348, 0, 0.9039]], "relaxed_in": "r²SCAN", "starting_structure": "a calculated one from the Alexandria database"}, "ground_state": {"method": "r²SCAN", "program": "dft", "energy_above_hull_meV_per_atom": 73, "magnetic_order": "none"}, "notes_on_the_results": {"notes": ["The bands have a gap of 4.38 eV, against a gap of 4.39 eV without spin–orbit coupling.", "Within 0.3 eV of their bottom, the conduction bands have minima at a point near k = (0.56, 0.36, −0.66) (4 valleys), at a point near k = (0.74, 0, −0.17) (2 valleys, 0.03 eV higher) and at a point near k = (0.43, 0, −0.36) (2 valleys, 0.28 eV higher). Here k is in the reciprocal axes of the conventional cell. Valleys with a barrier of under 15 meV between them count as one.", "The highest power factor is sought among the dopings of 10¹⁷ to 10²¹ per cm³ that give the coefficient the carriers' own sign, and leave the Fermi level within 0.5 eV of the gap. At 300, 600 and 900 K it is still rising at one of those limits.", "The remaining notes are on the crystal's structure and ground state.", "The crystal lies 73 meV per atom above another structure of this formula, a measured one (COD 9012222) in space group Pbcn."]}, "run_times": {"this_property": ["r²SCAN+SOC single point with band energies, 3 runs (9 atoms, 100 k-points): from 6 s (bands at 22 k-points) to 21 s (bands at 299 k-points) on 16 vCPUs (AMD EPYC), summing to 36 s.", "BoltzTraP2, band interpolation and Boltzmann transport (9 atoms, 13 bands, 393 irreducible k-points): 13 s on 4 vCPUs (AMD EPYC).", "BoltzTraP2, band interpolation and search for valleys (9 atoms, 13 bands, 393 irreducible k-points): 6 s on 4 vCPUs (AMD EPYC).", "Together these used 11 vCPU-minutes."]}}